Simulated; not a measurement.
{"formula": "La6S5", "space_group": "C2/m", "property": "electric field gradients and quadrupole couplings", "method": {"name": "r²SCAN+rVV10", "program": "dft", "known_error": "In our tests on 74 crystals, 83 quadrupole couplings of various elements lay typically 10% from the measured ones, and within 25% four times in five, though small ones can be far off."}, "notes": ["The gradients are for atoms at rest. Vzz is the tensor's principal value of largest size. A coupling is the size of eQVzz/h, for the isotope's tabulated quadrupole moment Q (Stone, IAEA, INDC(NDS)-0833, 2021). A site's number counts its element's sites in the structure's order."], "caution": "Some of these results are doubtful; see the notes after them.", "structure": {"cell": {"a": 7.189, "b": 12.401, "c": 7.156, "beta": 109.48}, "sites": [["La", "4i", 0.2483, 0, 0.7561], ["La", "8j", 0.2473, 0.1691, 0.2466], ["S", "2a", 0, 0, 0], ["S", "4g", 0, 0.3329, 0], ["S", "4h", 0, 0.1659, 0.5]], "relaxed_in": "r²SCAN+rVV10", "starting_structure": "a calculated one from the Alexandria database"}, "values": {"sites": {"La1": {"Vzz_1e21_V_per_m2": 2.81, "asymmetry": 0.12, "Vzz_axis": "towards a neighbouring S", "isotope": "139La", "quadrupole_coupling_size_MHz": 14.0, "highest_NQR_line_MHz": 2.99}, "La2": {"Vzz_1e21_V_per_m2": 2.36, "asymmetry": 0.04, "Vzz_axis": "towards a neighbouring S", "isotope": "139La", "quadrupole_coupling_size_MHz": 11.7, "highest_NQR_line_MHz": 2.52}, "S1": {"Vzz_1e21_V_per_m2": 0.36, "asymmetry": 0.5, "isotope": "33S", "quadrupole_coupling_size_MHz": 0.608, "highest_NQR_line_MHz": 0.316}, "S2": {"Vzz_1e21_V_per_m2": 0.2, "asymmetry": 0.22, "isotope": "33S", "quadrupole_coupling_size_MHz": 0.343, "highest_NQR_line_MHz": 0.173}, "S3": {"Vzz_1e21_V_per_m2": -0.19, "asymmetry": 0.57, "isotope": "33S", "quadrupole_coupling_size_MHz": 0.32, "highest_NQR_line_MHz": 0.168}}}, "ground_state": {"method": "r²SCAN+rVV10", "program": "dft", "energy_above_hull_meV_per_atom": 40, "magnetic_order": "none"}, "notes_on_the_results": {"notes": ["At S1, S2 and S3, a coarser mesh of k-points may change the gradient by up to a quarter, or by 0.04 × 10²¹ V/m² where it is small."]}, "run_times": {"this_property": ["r²SCAN+rVV10 single point with electric field gradients, 2 runs (11 atoms): 14 s (288 k-points) and 22 s (600 k-points) on 16 vCPUs (AMD EPYC)."]}}